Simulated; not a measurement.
{"formula": "AlNbO4", "space_group": "C2/m", "property": "core-level shift in X-ray photoemission", "of": {"line": "Nb 3d", "reference": "niobium, in space group 229"}, "method": {"name": "r²SCAN without spin–orbit coupling, with a core electron taken out of one atom in a supercell of 72 atoms, and the valence electrons relaxed (ΔSCF). Our own script subtracts the reference crystal's result", "program": "VASP 6.6.1, with our DFT code and pydefect 0.10.1 for a charged supercell's images", "known_error": "In our tests on 16 lines of oxides with a gap, 11 shifts were 0.4 to 1.5 eV above the measured ones, by 1.1 on average, and the others, which were Ti's and those of the narrow-gap Bi₂O₂Se, were up to 0.8 below them."}, "notes": ["The hole leaves the supercell charged. The screening part includes a correction of +0.55 eV for its periodic images, with the electrons' permittivity of 3.6 to 4.1 that our DFT code gives in r²SCAN.", "Counted from the valence band's top, as the known error's measurements of such crystals are too, a shift tells as much of that top as of the atom's charge. Counted from the Fermi level, as most spectra are, the line would lie higher by up to that top's real distance from the conduction band. The top is r²SCAN's, whose error differs between kinds of state, so a small shift between two crystals with unlike tops may be the functional's.", "A positive shift is a higher binding energy than the reference's. The initial-state part is from the level's depth in the ground state, and the screening part is positive where the hole is screened less well than in the reference. Satellites, vibrations and surfaces are left out.", "The level's depth is from the crystal's own cell, and the screening part from two runs of the supercell with the same settings, with the hole and without. There the hole's atom is a species of its own, and the others may have softer PAW files.", "The reference was calculated at its measured structure.", "The remaining notes are on the crystal's structure and ground state.", "In a wide-gap oxide of Ti, V, Nb, Ta, Mo or W, the gap in r²SCAN is typically 0 to 15% below the measured edge of absorption, by our tests."], "values": {"binding_energy_from_the_valence_band_top_eV": 204.62, "binding_energy_shift_eV": 2.32, "initial_state_part_eV": 0.23, "screening_part_eV": 2.09, "counted_from": "the valence band's top", "reference_counted_from": "the Fermi level"}, "structure": {"cell": {"a": 12.135, "b": 3.766, "c": 6.482, "beta": 107.77}, "sites": [["Al", "4i", 0.2021, 0, 0.3235], ["Nb", "4i", 0.1047, 0, 0.7369], ["O", "4i", 0.0572, 0, 0.3624], ["O", "4i", 0.1409, 0, 0.0265], ["O", "4i", 0.2631, 0, 0.6418], ["O", "4i", 0.3575, 0, 0.2964]], "relaxed_in": "r²SCAN", "starting_structure": "a calculated one from the Materials Project"}, "ground_state": {"method": "r²SCAN", "program": "our DFT code", "energy_above_hull_meV_per_atom": 0, "magnetic_order": "none"}, "run_times": {"this_property": ["Our DFT code, r²SCAN DFPT permittivity and Born charges with their ground state (12 atoms, 72 k-points, further k-points of its own for the field's response): 8 s on 16 vCPUs (AMD EPYC).", "pydefect, image-charge correction: 2 s on 4 vCPUs (Intel Xeon).", "Its runs, timed or not, include those on its reference."]}}